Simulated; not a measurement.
{"formula": "GdZn", "space_group": "Pm-3m", "property": "magnetic ground state among collinear orders", "method": {"name": "r²SCAN", "program": "dft", "known_error": "On compounds whose moments are Gd's in our tests, it told rightly whether a magnet has a net moment or is an antiferromagnet in 74 of 88, and gave a net moment to 14 of the 68 antiferromagnets. Its competing phases and elements may have used one too. Put on one zero, their energies agreed within 0.13 meV per atom in nine of ten, but about one magnetic run in fifty ended in another state."}, "notes": ["The moments are spins alone, and a site's is that within a sphere whose radius is about 0.4 of its atom's shortest bond.", "The polarisation is averaged over about 0.1 eV.", "r²SCAN can choose the wrong magnetic order in a metal."], "caution": "Some of these results are doubtful; see the notes after them.", "structure": {"cell": {"a": 3.584}, "sites": [["Gd", "1a", 0, 0, 0], ["Zn", "1b", 0.5, 0.5, 0.5]], "relaxed_in": "r²SCAN", "starting_structure": "a measured one from the Crystallography Open Database"}, "values": {"magnetic_order": "ferromagnetic", "kind_of_order_is_decided_in_this_method": true, "net_moment_μB_per_formula_unit": 7.74, "magnetisation_T": 1.96, "site_moments_μB": {"Gd": 7.3, "Zn": 0.04}, "spin_polarisation_at_fermi_level_percent": 13, "list_of_orders": [{"order": "parallel spins", "energy_meV_per_magnetic_atom": 0}, {"order": "spins opposed in 1/6 of the Gd–Gd pairs at 3.58 Å", "energy_meV_per_magnetic_atom": 19.0}, {"order": "spins opposed in 1/3 of the Gd–Gd pairs at 3.58 Å", "energy_meV_per_magnetic_atom": 37}, {"order": "spins opposed in 2/3 of the Gd–Gd pairs at 3.58 Å", "energy_meV_per_magnetic_atom": 72}, {"order": "spins opposed in all of the Gd–Gd pairs at 3.58 Å", "energy_meV_per_magnetic_atom": 103}]}, "measured": ["The measured magnetic order is ferromagnetic, at 5 K, by magnetisation measurements, on a polycrystal (Biswas et al., arXiv:2410.22504, 2024).", "The measured net moment is 7.36 μB per formula unit, at 5 K, from magnetisation curves, on a polycrystal (Biswas et al., arXiv:2410.22504, 2024).", "A real order can be non-collinear, or repeat over a longer distance than any of the few arrangements that are calculated.", "A measured moment includes the orbital part, which a calculation without spin–orbit coupling leaves out.", "Measured: net moment 3.68 μB/atom (at 5 K, from magnetisation curves, on a polycrystal).", "Measured: saturation moment per atom 3.75 μB (printed per Gd atom).", "Measured: saturation moment per atom 3.68 μB (CsCl-type cubic, 5 K, SQUID magnetometry).", "Measured: saturation moment per atom 3.35 μB (CsCl type)."], "ground_state": {"method": "r²SCAN", "program": "dft", "energy_above_hull_meV_per_atom": 0}, "notes_on_the_results": {"notes": ["By their coarse meshes of k-points, the list's energies can be several meV off.", "This is the lowest state found from five collinear starts. The list's distances and energies, per Gd, are from rougher runs with fewer k-points, on the structure relaxed from parallel spins. With the two compared states relaxed and with the full k-points, the best other state of short period lies 36 meV per Gd higher. An order that turns over less often, as with two layers up and two down, lies closer to parallel spins, at +16.9 meV per Gd with the full k-points, but isn't counted as the best other state."]}}